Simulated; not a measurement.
{"formula": "Sr4SnSe5", "space_group": "I4", "property": "relaxed structure and formation energy", "method": {"name": "r²SCAN+rVV10", "program": "dft", "known_error": "On compounds with a large volume per atom in our tests, it missed measured formation enthalpies by 0.06 eV per atom and volumes by 1.7% on average. Its competing phases and elements may have used one too. Put on one zero, their energies agreed within 0.13 meV per atom in nine of ten, but about one magnetic run in fifty ended in another state."}, "notes": ["A learned potential took the relaxation's first steps, and DFT finished it. No distortion of lower symmetry was looked for, except any that an order of spins or orbitals brings, so the crystal may be unstable against one.", "The values with spin–orbit coupling rest on a further run, with no atom moved. All the others leave it out.", "The hull is built from a list of measured and predicted phases of these elements, in the same method. Most of those were relaxed by a learned potential and then loosely by DFT, which in a few left the potential's cell as it was.", "A label such as Se1 counts that element's sites, in the structure's order.", "The formation energy is relative to fcc Sr (ferromagnetic in r²SCAN+rVV10, unlike the real metal; the moments lower that metal by about 8 meV per Sr atom), grey Sn and trigonal Se.", "Our list of phases has no other structure of this formula, so none was compared.", "The gap in r²SCAN+rVV10 is typically 20 to 30% too narrow, by our tests."], "values": {"formation_energy_eV_per_atom": -1.986, "energy_above_hull_meV_per_atom": 20, "cohesive_energy_eV_per_atom": 4.46, "band_gap_eV": 2.13, "gap_is_direct": false, "least_direct_gap_eV": 2.23, "density_g_per_cm3": 4.78, "volume_Å3_per_atom": 30.02, "magnetic_order": "none", "formation_energy_with_spin_orbit_eV_per_atom": -1.982, "band_gap_with_spin_orbit_eV": 2.12, "least_direct_gap_with_spin_orbit_eV": 2.18, "dimensions_of_bonding": 3, "is_polar": true, "nearest_neighbours_Å": {"Sn–Se": 2.76, "Sr–Se": 3.09}, "neighbours": {"Sr": "6 Se at 3.09 to 3.13 Å [SrSe₆ octahedron, angles 85 to 94°]", "Sn": "6 Se (1 at 2.76, 4 at 3.09 and 1 at 3.47 Å)", "Se1": "2 Sn at 2.76 and 3.47 Å and 4 Sr at 3.11 Å", "Se2": "1 Sn at 3.09 Å and 5 Sr at 3.09 to 3.13 Å"}, "lowest_mixture_of_other_formulas": [{"formula": "SrSe", "space_group": "Fm-3m", "share_of_atoms": 0.8, "formation_energy_eV_per_atom": -2.388, "structure_is_from": "the Materials Project"}, {"formula": "SnSe", "space_group": "Pnma", "share_of_atoms": 0.2, "formation_energy_eV_per_atom": -0.478, "structure_is_from": "the Materials Project"}], "energy_above_that_mixture_meV_per_atom": 20}, "structure": {"cell": {"a": 9.817, "c": 6.231}, "sites": [["Sr", "8c", 0.1011, 0.2995, 0], ["Sn", "2a", 0, 0, 0.4824], ["Se", "2a", 0, 0, 0.0397], ["Se", "8c", 0.0993, 0.2984, 0.4988]], "relaxed_in": "r²SCAN+rVV10", "before_relaxation": {"source": "a calculated one from the Alexandria database", "space_group": "I4", "cell": {"a": 9.914, "c": 6.279}, "sites": [["Sr", "8c", 0.1012, 0.2994, 0], ["Sn", "2a", 0, 0, 0.4817], ["Se", "2a", 0, 0, 0.0297], ["Se", "8c", 0.0991, 0.2981, 0.4989]]}}, "notes_on_the_results": {"notes": ["Through its 6 Se, Sr shares edges with 9 Sr and 3 Sn, and corners with 5 Sr (Sr–Se–Sr 171 to 179°) and 1 Sn. Through its 6 Se, Sn shares edges with 12 Sr, and corners with 4 Sr and 2 Sn (Sn–Se–Sn 180°).", "The relaxed crystal is itself among the listed phases, one from Alexandria.", "No moments survive from a start with parallel spins.", "The band gap is indirect, from the zone-boundary point k = (0.5, 0.5, 0.5) to the zone-boundary point k = (1, 0, 0). The least direct gap lies at the zone-boundary point k = (0.5, 0, 0.5). Here k is in the reciprocal axes of the conventional cell."]}, "run_times": {"relaxation_and_ground_state": ["The learned potential PET-MAD, first guess at the structure, which DFT may not use (10 atoms): 12 s on 4 vCPUs (Intel Xeon).", "r²SCAN+rVV10 single point, 3 runs (10 atoms): from 10 s (24 k-points) to 25 s (160 k-points) on 4 vCPUs (AMD EPYC), summing to 55 s.", "r²SCAN+rVV10 relaxation (10 atoms, 32 k-points, 6 steps): 22 s on 4 vCPUs (AMD EPYC).", "r²SCAN+rVV10 single point with band energies, 2 runs (10 atoms, 32 k-points): 12 s (bands at 46 k-points) and 15 s (bands at 59 k-points) on 16 vCPUs (AMD EPYC).", "r²SCAN+rVV10+SOC single point with band energies (10 atoms, 24 k-points, bands at 9 k-points): 14 s on 16 vCPUs (AMD EPYC).", "Together these used 17 vCPU-minutes."]}}